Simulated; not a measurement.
{"material": "A free film of antipolar orthorhombic (Pbca) Hf0.5Zr0.5O2 with (100) faces, 6 layers of cations thick, at its crystal's own lattice, with 1 × (O added as a peroxide) on each face of the cell", "series": ["A free film of antipolar orthorhombic (Pbca) Hf0.5Zr0.5O2 with (100) faces, 6 layers of cations thick, at its crystal's own lattice, with both faces ended alike. What changes is the ending.", "A free film of Hf0.5Zr0.5O2 with faces that come from the fluorite cube's {100}, 6 layers of cations thick, at its crystal's own lattice, with 1 × (O added as a peroxide) on each face of the cell. What changes is the phase and its face.", "A free film of a compound in the phase antipolar orthorhombic (Pbca) with (100) faces, 6 layers of cations thick, at its crystal's own lattice, with 1 × (O added as a peroxide) on each face of the cell. What changes is the compound.", "A free film of antipolar orthorhombic (Pbca) Hf0.5Zr0.5O2 with (100) faces, 6 layers of cations thick, at its crystal's own lattice, with n × (O added as a peroxide) on each face of the cell. What changes is the number n."], "method": "Plane-wave PAW DFT in VASP 6.6.1, with static nuclei and a 600 eV cutoff, on a neutral periodic film of Zr6Hf6O26 with 14 Å of vacuum and a dipole correction. It was cut from the crystal's r²SCAN+rVV10 structure (indexed on a cell of 10.023, 5.238 and 5.063 Å at 90.0°, 90.0° and 90.0°), with a face of 5.063 × 5.238 Å at 90.0°. Hf and Zr fill alternate planes, which cross the film. Energies are on a 2×2 k-mesh that is shifted off Γ. Levels are on a 2×2 one with Γ, which can miss a band's edge, and so are HSE06's energies, as differences from r²SCAN+rVV10's. One-shot HSE06 is HSE06's energy and levels on r²SCAN+rVV10's orbitals, without self-consistency. There is no vibrational energy, substrate or electrode. The learned potential PET-MAD, with an electrostatic term of ours, relaxed 375 arrangements of a face on 1 cut of the crystal, with the inside held, and then 48 whole films. It also relaxed 1 start made from the forms that like films take at another thickness or strain, in a smaller cell or in a like compound, or from its own with Hf and Zr exchanged. With steps from PET-MAD, r²SCAN+rVV10 relaxed 3 structures, and this is the lowest that keeps the phase. The others ended +0.07 and +0.08 eV from it. No larger cell was searched, and no other phase unless this film or a like one fell into it. Every atom was free, with no symmetry. The other functionals' values are single points on that structure and on its crystal's. By our own marks, a film keeps its phase if at most a twentieth of its middle layers' bonds break, as few are new, and as vectors they lie within 0.35 Å of the crystal's on average. A bond that moves by over 1.2 Å counts as broken.", "known_errors": ["We have no measured energy for this sort of ending.", "The crystals' ionisation energies in HSE06, one-shot or self-consistent, against 9 from photoemission on oxides and GaN: 7% off on average (our mark is 10%), and 3 are too large in size; the changes between them are 71% off (mark 50%), and 24 of 27 go the right way. This missed our marks.", "A search with twice the effort, from another seed, found a lower form, by over 0.02 J/m², in 3 of 34 films with an ending or moved ions that keep their phase. The largest gain was 0.09 J/m², or 8% of their mean surface energy.", "The records give the forms so found, but a film with no such start may have missed as much.", "In PBEsol, Quantum ESPRESSO's energies for each area differ from VASP's by 1.1% on average, in 82 of our bare films.", "On average over the 306 of our bare Hf0.5Zr0.5O2 films that had both, one-shot HSE06 differs from self-consistent HSE06 by 0.2% in the energy for each area, +0.05 eV (+0.6%) in the ionisation energy and +0.13 eV (+2.4%) in the gap."], "doubts": ["Some of these results are doubtful; see the notes after them."], "thickness_at_the_crystal's_density_nm": 1.5, "r²SCAN+rVV10_phase": "Of the 40 bonds that its middle has as cut, it has broken 0, and it has made 0 new. As vectors they lie 0.11 Å from the crystal's. The coordination there is 6.8. So it keeps its phase.", "energies": {"about": "The film's energy over that of its crystal and the gases, for the area of its two faces, so it's their mean. The cell takes up 1 O2, as free molecules at 0 K.", "surface_energy_J_per_m2": {"r²SCAN+rVV10": 2.252, "r²SCAN": 2.037, "PBEsol": 1.889, "LDA": 2.036, "one-shot HSE06": 2.005, "HSE06": 2.0, "spread_as_percent_of_the_main_value": 16}, "the_compound's_usual_phase": "monoclinic (P2₁/c)", "the_film's_energy_over_that_phase's_crystal_and_the_gases_meV_per_cation": {"r²SCAN+rVV10": 642.9, "r²SCAN": 602.9, "PBEsol": 562.2, "LDA": 588.7, "one-shot HSE06": 608.1, "HSE06": 607.2}, "its_own_crystal's_part_of_that_meV_per_cation": {"r²SCAN+rVV10": 21.6, "r²SCAN": 40.9, "PBEsol": 40.9, "LDA": 26.8, "one-shot HSE06": 54.8, "HSE06": 55.4}, "coverage": "3.77 × (O added as a peroxide) per nm²", "energy_of_the_change_from_the_bare_film_eV": {"for": "each (O added as a peroxide)", "r²SCAN+rVV10": 0.029, "r²SCAN": 0.086, "PBEsol": 0.099, "LDA": -0.025, "one-shot HSE06": 0.26, "HSE06": 0.259, "methods_agree_on_the_sign": "too close to tell"}}, "r²SCAN+rVV10_stress": {"about": "The film's stress beyond its crystal's, as the mean of its two faces. It's positive where a face would shrink, and x is along the cell's first axis.", "surface_stress_N_per_m": {"xx": 3.74, "yy": 4.08, "xy": 0.01}}, "levels_eV": {"the_top's_vacuum_over_the_bottom's": {"r²SCAN+rVV10": 0.0, "r²SCAN": 0.0, "PBEsol": 0.0, "LDA": 0.0, "HSE06": 0.0}, "about_the_edges": "Against the vacuum beside each face. The film's own edges are its last filled and first empty levels, wherever in the film they lie. The crystal's edges are those of the bulk, placed by the mean potential at the middle layers' cations, so they leave out surface states and confinement.", "the_film's_own_edges": {"r²SCAN+rVV10": {"top": {"ionisation_energy": 7.2, "electron_affinity": 3.15}, "bottom": {"ionisation_energy": 7.2, "electron_affinity": 3.14}, "gap": 4.05}, "one-shot HSE06": {"top": {"ionisation_energy": 8.1, "electron_affinity": 2.66}, "bottom": {"ionisation_energy": 8.1, "electron_affinity": 2.66}, "gap": 5.44}, "HSE06": {"top": {"ionisation_energy": 8.09, "electron_affinity": 2.76}, "bottom": {"ionisation_energy": 8.08, "electron_affinity": 2.76}, "gap": 5.33}}, "the_crystal's_edges": {"r²SCAN+rVV10": {"top": {"ionisation_energy": 7.83, "electron_affinity": 3.35}, "bottom": {"ionisation_energy": 7.83, "electron_affinity": 3.35}, "gap": 4.48}, "one-shot HSE06": {"top": {"ionisation_energy": 8.59, "electron_affinity": 2.88}, "bottom": {"ionisation_energy": 8.59, "electron_affinity": 2.88}, "gap": 5.71}, "HSE06": {"top": {"ionisation_energy": 8.6, "electron_affinity": 2.98}, "bottom": {"ionisation_energy": 8.6, "electron_affinity": 2.98}, "gap": 5.62}}, "change_in_the_crystal's_ionisation_energy_from_the_bare_film_as_the_faces'_mean": {"r²SCAN+rVV10": -0.01, "one-shot HSE06": -0.01, "HSE06": 0.01, "methods_agree_on_the_sign": "too close to tell"}, "a_triplet's_energy_over_this_state_in_r²SCAN+rVV10": "about 4.3. "}, "r²SCAN+rVV10_structure": {"about": "Coordinations are Hoppe's effective ones, with their weighted bond lengths. An anion's charge is Bader's, with its hydrogens'. A face's anions are those down to 1.2 Å under its outer layer of cations.", "space_group_within_0.05_A": "P2_1", "its_cut_leaves_two_like_faces": true, "the_crystal": {"coordination": 6.9, "bond_A": 2.141, "bader_charge_e": 2.67, "anions": ["8 O on 3 cations at 2.11 Å, -1.33 e", "8 O on 4 cations at 2.18 Å, -1.34 e"]}, "layers_of_cations_from_the_top": {"coordination": [5.9, 6.1, 6.8, 6.8, 6.1, 5.9], "bond_A": [2.121, 2.114, 2.141, 2.141, 2.114, 2.121], "bader_charge_e": [2.62, 2.66, 2.67, 2.67, 2.67, 2.62]}, "spacings_between_them_A": [2.554, 2.691, 2.326, 2.691, 2.554], "their_changes_from_the_crystal's_percent": [10.4, -0.3, 0.6, -0.3, 10.4], "each_face's_anions_and_any_foreign_ones_inside": {"top": ["1 O on 2 cations at 2.03 Å, -1.25 e", "1 O on 3 cations at 2.11 Å, -1.32 e", "1 O on 4 cations at 2.20 Å, -1.34 e", "2 O of a peroxide on 2 cations at 2.22 Å, -0.69 e"], "bottom": ["1 O on 2 cations at 2.03 Å, -1.25 e", "1 O on 3 cations at 2.11 Å, -1.32 e", "1 O on 4 cations at 2.20 Å, -1.34 e", "2 O of a peroxide on 2 cations at 2.22 Å, -0.69 e"]}, "cell_A": [[5.063, 0.0, 0.0], [0.0, 5.238, 0.0], [0.0, 0.0, 29.0]], "fractional_positions": {"O": "0.1316 0.7561 0.7588; 0.9191 0.5574 0.7576; 0.5210 0.1845 0.7489; 0.0095 0.1566 0.6881; 0.5065 0.7383 0.6862; 0.0224 0.6565 0.6708; 0.4677 0.2559 0.6596; 0.8710 0.8928 0.6025; 0.3887 0.6479 0.5970; 0.8904 0.3738 0.5743; 0.3719 0.1310 0.5730; 0.0030 0.7562 0.5085; 0.5034 0.7344 0.5064; 0.9975 0.2344 0.4936; 0.4980 0.2561 0.4915; 0.1290 0.6310 0.4270; 0.6105 0.8737 0.4257; 0.1123 0.1478 0.4030; 0.6300 0.3926 0.3975; 0.0330 0.7557 0.3403; 0.4786 0.1563 0.3292; 0.9945 0.2382 0.3138; 0.4912 0.6564 0.3119; 0.9799 0.6844 0.2511; 0.5818 0.0573 0.2424; 0.3693 0.2559 0.2412", "Zr": "0.7788 0.9248 0.7262; 0.7237 0.5143 0.6312; 0.7429 0.0261 0.5412; 0.7581 0.5261 0.4588; 0.7773 0.0143 0.3688; 0.7222 0.4248 0.2738", "Hf": "0.2653 0.4328 0.7158; 0.2376 0.9517 0.6346; 0.2496 0.4597 0.5390; 0.2513 0.9597 0.4610; 0.2634 0.4516 0.3653; 0.2356 0.9327 0.2842"}}, "notes_on_the_results": {"doubts": ["The bare film that its change counts from is only metastable, 0.36 J/m² over one that has left the phase, in r²SCAN+rVV10."]}, "run_times": ["a crystal's r²SCAN+rVV10 relaxation in VASP, with steps from PET-MAD, 2 runs (12 to 24 atoms): 255 to 776 s each on 16 vCPUs (AMD EPYC).", "a search of the faces with the learned potential PET-MAD, 5 runs (36 to 38 atoms): 107 to 220 s each on 16 vCPUs (AMD EPYC, Intel Xeon).", "a film's r²SCAN+rVV10 relaxation in VASP, with steps from PET-MAD, 7 runs (36 to 38 atoms): 501 to 788 s each on 16 vCPUs (AMD EPYC, Intel Xeon).", "relaxations with the learned potential PET-MAD, 8 runs (36 to 38 atoms): 23 to 100 s each on 8 vCPUs (AMD EPYC, Intel Xeon).", "a film's single points in VASP, in r²SCAN+rVV10, r²SCAN, PBEsol and the LDA, with Bader's charges by critic2, 2 runs (36 to 38 atoms): 565 to 619 s each on 16 vCPUs (AMD EPYC).", "a film's r²SCAN+rVV10 single point in VASP, as a triplet (38 atoms): 1,807 s on 16 vCPUs (AMD EPYC).", "a film's one-shot HSE06 single point in VASP, after one in r²SCAN+rVV10, 2 runs (36 to 38 atoms): 341 to 550 s each on 16 vCPUs (AMD EPYC, Intel Xeon).", "a film's HSE06 single point in VASP, after one in r²SCAN+rVV10, 2 runs (36 to 38 atoms): 1,711 to 2,284 s each on 32 vCPUs (AMD EPYC, Intel Xeon).", "a crystal's single points in VASP, in r²SCAN+rVV10, r²SCAN, PBEsol and the LDA, with Bader's charges by critic2 (24 atoms): 262 s on 8 vCPUs (Intel Xeon).", "a crystal's one-shot HSE06 single point in VASP, after one in r²SCAN+rVV10, 2 runs (24 atoms): 183 to 281 s each on 16 vCPUs (AMD EPYC, Intel Xeon).", "a crystal's HSE06 single point in VASP, after one in r²SCAN+rVV10, 3 runs (12 to 24 atoms): 929 to 4,930 s each on 32 vCPUs (AMD EPYC).", "a crystal's single points in VASP, in r²SCAN+rVV10, r²SCAN, PBEsol and the LDA, with Bader's charges by critic2, 2 runs (12 to 24 atoms): 322 to 505 s each on 16 vCPUs (AMD EPYC).", "a crystal's one-shot HSE06 single point in VASP, after one in r²SCAN+rVV10 (12 atoms): 210 s on 8 vCPUs (AMD EPYC).", "a molecule's r²SCAN+rVV10 relaxation in VASP, with steps from PET-MAD, and its single points in the other functionals (2 atoms): 832 s on 16 vCPUs (AMD EPYC)."]}